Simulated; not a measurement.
{"formula": "C16H21AlClN", "space_group": "P-1", "property": "spin–orbit splittings at the band edges", "method": {"name": "r²SCAN with spin–orbit coupling", "program": "dft", "known_error": "In our tests on 11 semiconductors with no atom heavier than tellurium, r²SCAN's split-off energies were typically 5% under the measured ones (in Carrier and Wei, arXiv:cond-mat/0403409), while its gaps are usually too narrow, and its spin splittings have had only one test against measurement (Sakano et al., arXiv:1205.3005)."}, "notes": ["The bands, and so the gap, were made self-consistent with spin–orbit coupling, with no atom moved.", "The crystal has an inversion, which with time reversal keeps every level twofold, so no band's spins are split.", "Coordinates of k are in the reciprocal axes of the conventional cell.", "The remaining notes are on the crystal's structure and ground state.", "In a crystal of molecules, the gap in r²SCAN+rVV10 was typically 35 to 45% narrower than by G₀W₀ in our tests."], "structure": {"cell": {"a": 9.607, "b": 9.367, "c": 9.821, "alpha": 92.72, "beta": 113.38, "gamma": 108.58}, "sites": [["N", "2i", 0.2238, 0.2819, 0.3772], ["H", "2i", 0.0108, 0.1877, 0.1701], ["H", "2i", 0.051, 0.3839, 0.9447], ["H", "2i", 0.0352, 0.0649, 0.3008], ["H", "2i", 0.093, 0.2826, 0.505], ["H", "2i", 0.1668, 0.5454, 0.2394], ["H", "2i", 0.1217, 0.8653, 0.2514], ["H", "2i", 0.1734, 0.7307, 0.6095], ["H", "2i", 0.17, -0.0399, 0.5182], ["H", "2i", 0.2401, 0.4613, 0.5238], ["H", "2i", 0.2437, 0.2741, 0.0765], ["H", "2i", 0.1855, 0.1046, 0.6514], ["H", "2i", 0.2492, 0.752, 0.1221], ["H", "2i", 0.2865, 0.3606, 0.3327], ["H", "2i", 0.3303, 0.4826, 0.9586], ["H", "2i", 0.333, 0.0193, 0.6996], ["H", "2i", 0.3689, 0.1613, 0.9468], ["H", "2i", 0.371, 0.8987, 0.9695], ["H", "2i", 0.3895, 0.6561, 0.7903], ["H", "2i", 0.3433, 0.8021, 0.4359], ["H", "2i", 0.415, 0.7039, 0.5809], ["H", "2i", 0.4987, 0.9062, 0.6153], ["Al", "2i", 0.3895, 0.2197, 0.5397], ["C", "2i", 0.0115, 0.4026, 0.3279], ["C", "2i", 0.0446, 0.5007, 0.2328], ["C", "2i", 0.0781, 0.4588, 0.8705], ["C", "2i", 0.0996, 0.1481, 0.2515], ["C", "2i", 0.1432, 0.3596, 0.4421], ["C", "2i", 0.1458, 0.6538, 0.6823], ["C", "2i", 0.1758, 0.0777, 0.1741], ["C", "2i", 0.1767, 0.9304, 0.1853], ["C", "2i", 0.2345, 0.5141, 0.8785], ["C", "2i", 0.2454, 0.1598, 0.0874], ["C", "2i", 0.2478, 0.8665, 0.1127], ["C", "2i", 0.268, 0.6121, 0.7844], ["C", "2i", 0.2562, 0.061, 0.6079], ["C", "2i", 0.3163, 0.0966, 0.0147], ["C", "2i", 0.318, 0.9497, 0.0277], ["C", "2i", 0.4531, 0.8023, 0.5307], ["Cl", "2i", 0.4777, 0.5665, 0.2834]], "relaxed_in": "r²SCAN+rVV10", "starting_structure": "a measured one from the Crystallography Open Database"}, "values": {"r²SCAN_gap_without_the_coupling_eV": 4.32, "r²SCAN_gap_with_the_coupling_eV": 4.32, "valence_top_at": "Γ", "conduction_bottom_at": "zone-boundary point k = (0.5, 0, −0.5)", "valence_spin_splitting_meV": 0, "valence_spin_splitting_coefficient_α_eV_Å": 0, "conduction_spin_splitting_meV": 0, "conduction_spin_splitting_coefficient_α_eV_Å": 0}, "ground_state": {"method": "r²SCAN+rVV10", "program": "dft", "energy_above_hull_meV_per_atom": 152, "magnetic_order": "none"}, "notes_on_the_results": {"notes": ["Without the coupling, neither edge is a threefold level that lies clear of the other bands, so no split-off energy is given.", "The remaining notes are on the crystal's structure and ground state.", "Its volume ends 8% smaller than in the measured structure from which it began. The calculation leaves out thermal and zero-point expansion."]}, "run_times": {"this_property": ["r²SCAN single point, 2 runs (80 atoms): 7 s (18 k-points) and 41 s (4×4×4 k-mesh) on 16 vCPUs.", "r²SCAN single point with band energies, 3 runs (80 atoms, 18 k-points): from 34 s (bands at 59 k-points) to 61 s (bands at 76 k-points) on 16 vCPUs (Intel Xeon), summing to 2.4 min.", "r²SCAN+SOC single point with band energies (80 atoms, 18 k-points, with a search for the band edges over many further k-points): 46 s on 16 vCPUs (Intel Xeon).", "Together these used 64 vCPU-minutes."]}}